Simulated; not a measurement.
{"material": "P6₄22 TaSi₂(0001) on Pm-3m NbIr₃(111)", "family": "joints between two conductors", "design": {"substrate": "NbIr3", "film": "TaSi2", "fit": 1}, "method": "One abrupt interface between two stoichiometric slabs in vacuum, at 0 K, with the film strained to the substrate. Indices are on the axes of each space group's standard setting. Each crystal was relaxed beforehand in r²SCAN+rVV10 in VASP. The learned potential PET-MAD ranked its faces and endings, and with D3 chose the arrangement, and but for magnetic metals and some other magnets set the film's thinning and inner displacements and each slab's far face, which DFT holds as they are. r²SCAN+rVV10 in our DFT code (PAW, 480 eV, dipole correction) relaxed up to 6 Å on each side of the interface, and the same atoms of each slab alone, for up to three pairs of endings. The values are those of the pair with the highest work of separation less the cost of its two cuts, which is the potential's less what the bare slabs gain in DFT.", "check_against_measurements": {"summary": "The works were compared with published values for 30 pairs. The 6 pairs of solid elements, whose values rest on estimated surface energies, were 0.27 J/m² off (root mean square), but the 24 of a metal on a carbide, nitride or boride, mostly measured as liquid drops and then raised by 28% (the median by which the solid metals' calculated surface energies exceed their liquids' measured surface tensions), were 1.3 J/m² too high on average, and their differences hardly beat predicting none (1.15 against 1.26 J/m²). The work functions of 41 faces, nearly all of elements, were 0.31 eV off, and 0.11 eV too low on average. Works between other compounds, and the distance, are unchecked. About a fifth of the library was added after this comparison: most of its magnets, ordered alloys and semimetals, every crystal of over 24 atoms, and those with Pr, Nd or a noble gas.", "properties": {"work of separation": {"bar": "missed, with an error in a change of 1.18 J/m², against a bar of 0.45 and 1.44 for predicting no change", "least_change_taken_as_resolved": "1.45 J/m²"}, "contact potential": {"bar": "missed, with an error in a change of 0.41 eV, against a bar of 0.30 and 0.82 for predicting no change", "least_change_taken_as_resolved": "0.45 eV"}}}, "warnings": ["Nothing tests how far the two crystals would react in time, or whether this interface could be grown. Other faces, endings or oxygen contents can give very different values."], "substrate": {"formula": "NbIr3", "space_group": "Pm-3m", "lattice_lengths_A": [3.888, 3.888, 3.888], "face": "(111)", "cells_in_the_ending": 1, "outer_planes_before_relaxing": "NbIr₃, NbIr₃ at 2.2 Å", "on_the_relaxed_bare_face": "each element's outermost atom lies at a depth of 0.0 Å for Nb and 0.0 Å for Ir", "bare_work_function_eV": 5.33}, "film": {"formula": "TaSi2", "space_group": "P6_422", "lattice_lengths_A": [4.767, 4.767, 6.553], "face": "(0001)", "cells_in_the_ending": 1, "outer_planes_before_relaxing": "TaSi₂, TaSi₂ at 2.2 Å", "on_the_relaxed_bare_face": "each element's outermost atom lies at a depth of 0.0 Å for Si and 0.2 Å for Ta", "note": "The lattice lengths are the unstrained crystal's, and the bare levels the strained film's.", "bare_work_function_eV": 4.23}, "fit": "4 cells of TaSi₂(0001) on 3 of NbIr₃(111), with [2-1-10] along [1-21], in 78.5 Å² and 144 atoms; the film is strained by −0.1% and −0.1% in the plane and +0.2% along its normal", "values": {"work_of_separation_J_per_m2": 5.36, "shortest_distance_across_A": 2.47, "contact_potential_eV": -1.1}, "standard_errors": {}, "definitions": {"work_of_separation_J_per_m2": "The energy to part the interface into two relaxed slabs, with the film still strained.", "shortest_distance_across_A": "The shortest distance between an atom of the substrate and one of the film.", "contact_potential_eV": "The film's work function less the substrate's, on the bare faces that join."}, "search": ["the learned potential PET-MAD, with D3's dispersion, relaxed 32 placings, and has a work of separation of 5.48 J/m² for this one", "NbIr₃ ends, before relaxing and in one cell of its face, in NbIr₃, NbIr₃ at 2.2 Å", "TaSi₂ ends, before relaxing and in one cell of its face, in TaSi₂, TaSi₂ at 2.2 Å", "TaSi₂ is chiral, and the search may have laid it in either hand"], "other_endings": [], "bonding": "shortest distance across 2.47 Å (Si–Ir, the film's atom first); contacts within 1.17 times their covalent radii and 0.7 Å of both atoms' shortest: Si–Ir 22.9 per nm² at 2.47–2.67 Å, Ta–Ir 11.5 per nm² at 2.70–2.85 Å, Si–Nb 7.6 per nm² at 2.71–2.82 Å, Ta–Nb 3.8 per nm² at 2.86–2.96 Å", "structure": {"cell_A": [[0.0, 9.523, 0.0], [-8.247, -4.762, 0.0], [0.0, 0.0, 38.4]], "symbols": "Nb Ir Ir Ir Nb Ir Ir Ir Nb Ir Ir Ir Nb Ir Ir Ir Nb Ir Ir Ir Nb Ir Ir Ir Nb Ir Ir Ir Nb Ir Ir Ir Nb Ir Ir Ir Nb Ir Ir Ir Nb Ir Ir Ir Nb Ir Ir Ir Nb Ir Ir Ir Nb Ir Ir Ir Nb Ir Ir Ir Nb Ir Ir Ir Nb Ir Ir Ir Nb Ir Ir Ir Ta Si Si Ta Si Si Ta Si Si Ta Si Si Ta Si Si Ta Si Si Ta Si Si Ta Si Si Ta Si Si Ta Si Si Ta Si Si Ta Si Si Ta Si Si Ta Si Si Ta Si Si Ta Si Si Ta Si Si Ta Si Si Ta Si Si Ta Si Si Ta Si Si Ta Si Si Ta Si Si Ta Si Si", "substrate_atoms": 72, "positions_from_the_learned_potential_A": [[-2.75, 1.59, 7.07], [-6.84, 3.95, 7.09], [-5.5, 1.62, 7.09], [-4.15, 3.95, 7.09], [-5.5, 3.18, 9.21], [-1.38, 0.79, 9.26], [-2.75, 3.17, 9.26], [-4.12, 0.8, 9.26], [-5.5, -0.0, 11.52], [-4.12, 2.38, 11.52], [-2.75, -0.0, 11.52], [-6.87, 2.38, 11.52], [-2.75, 1.59, 13.7], [-6.87, 3.97, 13.76], [-5.5, 1.59, 13.76], [-4.12, 3.97, 13.76], [-5.5, 3.18, 16.02], [-1.39, 0.79, 15.99], [-2.75, 3.16, 15.99], [-4.12, 0.8, 16.01], [-5.51, -0.01, 18.09], [-4.12, 2.36, 18.27], [-5.49, 4.77, 18.24], [-6.89, 2.38, 18.25], [-5.5, 6.35, 7.07], [-1.34, 3.95, 7.09], [-8.25, -3.14, 7.09], [-6.9, -0.82, 7.09], [-0.0, 3.18, 9.21], [-4.13, 5.56, 9.26], [-5.5, -1.59, 9.26], [-6.87, -3.97, 9.26], [0.0, 0.0, 11.52], [-6.87, -2.38, 11.52], [-5.5, 4.76, 11.52], [-1.37, 2.38, 11.52], [-5.5, -3.17, 13.7], [-1.37, 3.96, 13.76], [-0.0, 1.59, 13.76], [-6.88, -0.8, 13.76], [-8.25, -1.59, 16.06], [-4.13, 5.56, 16.0], [-5.49, -1.6, 15.99], [-6.87, -3.96, 16.0], [-0.01, 0.01, 18.11], [-6.85, -2.39, 18.28], [-8.24, 0.02, 18.27], [-1.4, 2.37, 18.25], [-8.24, 1.59, 7.07], [-4.09, -0.81, 7.09], [-2.75, 6.38, 7.09], [-1.41, 8.71, 7.09], [-2.75, -1.59, 9.21], [-6.88, 0.79, 9.26], [-0.0, 7.93, 9.26], [-1.37, 5.56, 9.26], [-2.75, 4.76, 11.52], [-1.37, 7.14, 11.52], [0.0, 4.76, 11.52], [-4.12, 7.14, 11.52], [-0.0, 6.35, 13.7], [-4.13, -0.79, 13.76], [-2.75, 6.35, 13.76], [-1.37, 8.73, 13.76], [-2.75, 7.94, 16.02], [-6.88, 0.8, 15.99], [-8.24, 3.17, 16.0], [-1.37, 5.56, 16.0], [-2.74, 4.75, 18.11], [-1.36, 7.14, 18.24], [-2.77, 0.02, 18.27], [-4.13, 7.12, 18.25], [-2.14, 4.32, 31.22], [-3.57, 6.69, 31.33], [-0.72, 1.96, 31.32], [-2.14, 1.94, 29.13], [-0.73, 4.38, 29.12], [-3.55, 4.26, 29.12], [-0.08, 3.13, 26.96], [-1.4, 5.51, 26.96], [-2.89, 3.13, 26.95], [-2.14, 4.32, 24.79], [-3.54, 6.75, 24.77], [-0.74, 1.9, 24.76], [-2.16, 1.93, 22.55], [-0.76, 4.4, 22.6], [-3.52, 4.23, 22.64], [-0.08, 3.14, 20.49], [-1.41, 5.55, 20.32], [-2.83, 3.16, 20.33], [-2.14, -0.44, 31.22], [-3.57, 1.93, 31.33], [-0.72, 6.72, 31.32], [-2.14, 6.7, 29.13], [-0.73, -0.38, 29.12], [-3.55, -0.5, 29.12], [-0.08, 7.89, 26.96], [-1.4, 0.74, 26.96], [-2.89, -1.63, 26.95], [-2.15, -0.44, 24.79], [-3.55, 1.99, 24.77], [-0.75, 6.66, 24.77], [-2.15, 6.71, 22.55], [-0.76, -0.35, 22.65], [-3.53, -0.53, 22.63], [-0.05, 7.94, 20.6], [-1.44, 0.73, 20.33], [-2.78, 7.9, 20.17], [-6.27, 1.94, 31.22], [-7.69, 4.31, 31.33], [-4.84, -0.42, 31.32], [-6.27, -0.44, 29.13], [-4.86, 2.0, 29.12], [-7.68, 1.88, 29.12], [-4.21, 0.75, 26.96], [-5.52, 3.13, 26.96], [-7.01, 0.75, 26.95], [-6.27, 1.94, 24.8], [-7.66, 4.37, 24.77], [-4.87, -0.49, 24.77], [-6.28, -0.44, 22.56], [-4.9, 2.01, 22.63], [-7.66, 1.86, 22.63], [-4.25, 0.73, 20.58], [-5.54, 3.16, 20.17], [-6.96, 0.83, 20.33], [-6.27, -2.82, 31.22], [-7.69, -0.45, 31.33], [-4.84, 4.34, 31.32], [-6.27, 4.32, 29.13], [-4.86, -2.77, 29.12], [-7.68, -2.88, 29.12], [-4.21, 5.51, 26.96], [-5.52, -1.64, 26.96], [-7.01, -4.01, 26.95], [-6.27, -2.82, 24.78], [-7.67, -0.39, 24.76], [-4.87, 4.27, 24.77], [-6.26, 4.31, 22.55], [-4.87, -2.74, 22.64], [-7.65, -2.89, 22.59], [-4.15, 5.52, 20.6], [-5.52, -1.68, 20.33], [-6.88, 5.54, 20.32]], "relaxed_positions_A": [[-2.75, 1.59, 7.07], [-6.84, 3.95, 7.09], [-5.5, 1.62, 7.09], [-4.15, 3.95, 7.09], [-5.5, 3.18, 9.21], [-1.38, 0.79, 9.26], [-2.75, 3.17, 9.26], [-4.12, 0.8, 9.26], [-5.5, 0.0, 11.52], [-4.12, 2.38, 11.52], [-2.75, 0.0, 11.52], [-6.87, 2.38, 11.52], [-2.75, 1.59, 13.71], [-6.87, 3.97, 13.77], [-5.5, 1.59, 13.77], [-4.12, 3.97, 13.77], [-5.49, 3.17, 16.04], [-1.38, 0.8, 15.99], [-2.74, 3.16, 15.99], [-4.11, 0.8, 16.0], [-5.49, -0.0, 18.12], [-4.11, 2.35, 18.3], [-5.49, 4.78, 18.26], [-6.9, 2.39, 18.29], [-5.5, 6.35, 7.07], [-1.34, 3.95, 7.09], [-8.25, -3.14, 7.09], [-6.9, -0.82, 7.09], [-0.0, 3.18, 9.21], [-4.13, 5.56, 9.26], [-5.5, -1.59, 9.26], [-6.87, -3.97, 9.26], [0.0, 0.0, 11.52], [-6.87, -2.38, 11.52], [-5.5, 4.76, 11.52], [-1.37, 2.38, 11.52], [-5.5, -3.18, 13.71], [-1.37, 3.97, 13.76], [0.0, 1.59, 13.76], [-6.87, -0.8, 13.75], [-8.24, -1.59, 16.05], [-4.12, 5.56, 15.99], [-5.5, -1.6, 15.99], [-6.87, -3.96, 16.0], [0.0, -0.01, 18.14], [-6.87, -2.37, 18.31], [-8.24, -0.01, 18.29], [-1.39, 2.37, 18.29], [-8.24, 1.59, 7.07], [-4.09, -0.81, 7.09], [-2.75, 6.38, 7.09], [-1.41, 8.71, 7.09], [-2.75, -1.59, 9.21], [-6.88, 0.79, 9.26], [-0.0, 7.93, 9.26], [-1.37, 5.56, 9.26], [-2.75, 4.76, 11.52], [-1.37, 7.14, 11.52], [0.0, 4.76, 11.52], [-4.12, 7.14, 11.52], [0.0, 6.35, 13.71], [-4.12, -0.8, 13.77], [-2.75, 6.35, 13.76], [-1.37, 8.73, 13.77], [-2.74, 7.94, 16.04], [-6.88, 0.8, 15.99], [-8.24, 3.17, 16.0], [-1.37, 5.55, 15.99], [-2.76, 4.76, 18.14], [-1.34, 7.13, 18.26], [-2.77, 0.02, 18.32], [-4.12, 7.11, 18.27], [-2.17, 4.34, 31.31], [-3.59, 6.71, 31.42], [-0.74, 1.98, 31.41], [-2.17, 1.96, 29.21], [-0.76, 4.39, 29.21], [-3.58, 4.28, 29.21], [-0.11, 3.15, 27.05], [-1.42, 5.52, 27.04], [-2.91, 3.15, 27.04], [-2.16, 4.33, 24.86], [-3.57, 6.75, 24.84], [-0.77, 1.92, 24.83], [-2.18, 1.94, 22.6], [-0.78, 4.42, 22.66], [-3.57, 4.24, 22.7], [-0.12, 3.15, 20.54], [-1.41, 5.57, 20.36], [-2.87, 3.15, 20.37], [-2.17, -0.42, 31.31], [-3.59, 1.95, 31.42], [-0.74, 6.74, 31.41], [-2.17, 6.72, 29.21], [-0.76, -0.37, 29.21], [-3.58, -0.48, 29.21], [-0.11, 7.91, 27.05], [-1.42, 0.76, 27.04], [-2.91, -1.61, 27.04], [-2.17, -0.42, 24.86], [-3.57, 1.99, 24.84], [-0.78, 6.68, 24.83], [-2.18, 6.72, 22.6], [-0.77, -0.34, 22.69], [-3.58, -0.51, 22.68], [-0.09, 7.96, 20.62], [-1.51, 0.77, 20.36], [-2.81, 7.92, 20.21], [-6.29, 1.96, 31.31], [-7.72, 4.33, 31.42], [-4.87, -0.4, 31.41], [-6.29, -0.42, 29.21], [-4.88, 2.01, 29.21], [-7.7, 1.9, 29.21], [-4.23, 0.76, 27.05], [-5.55, 3.14, 27.04], [-7.04, 0.77, 27.04], [-6.3, 1.96, 24.86], [-7.69, 4.38, 24.84], [-4.9, -0.46, 24.83], [-6.31, -0.43, 22.6], [-4.9, 2.03, 22.68], [-7.7, 1.88, 22.68], [-4.3, 0.74, 20.61], [-5.57, 3.18, 20.21], [-7.01, 0.83, 20.35], [-6.29, -2.8, 31.31], [-7.72, -0.43, 31.42], [-4.87, 4.36, 31.41], [-6.29, 4.34, 29.21], [-4.88, -2.75, 29.21], [-7.7, -2.86, 29.21], [-4.23, 5.53, 27.05], [-5.55, -1.62, 27.04], [-7.04, -3.99, 27.04], [-6.3, -2.81, 24.85], [-7.69, -0.39, 24.83], [-4.9, 4.3, 24.84], [-6.29, 4.32, 22.59], [-4.88, -2.73, 22.68], [-7.7, -2.89, 22.65], [-4.18, 5.53, 20.62], [-5.55, -1.66, 20.34], [-6.88, 5.57, 20.35]], "largest_force_eV_per_A": 0.033}, "run_times": ["structure search with the learned potential PET-MAD and D3 (144 atoms): 163 s on 16 vCPUs (Intel Xeon).", "r²SCAN+rVV10 relaxation of a slab in our DFT code, 3 runs (72 to 144 atoms): 78 to 247 s each on 16 vCPUs (Intel Xeon).", "r²SCAN+rVV10 single point of a slab in our DFT code, 3 runs (72 to 144 atoms): 107 to 542 s each on 16 vCPUs (Intel Xeon)."]}